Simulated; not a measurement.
{"step": "CCCC* → CCC* + C*", "face": "Ir(211)", "about": "Part of a survey of atoms and small clusters of C, B, Si and P, some with N or O, which a precursor or co-reactant might leave in the thermal atomic layer deposition of Ir on itself. The slab was cut from the crystal at rev-vdW-DF2's lattice (a = 3.859 Å), and is 8.5 Å thick, with its lowest 50% of atoms held. It has (111) terraces three atoms wide, between (100) steps. In rev-vdW-DF2's tests of this slab with Cl, CO and an adatom, a finer k-mesh than the energies' moved an energy of adsorption by up to 0.008 eV (0.4%), a wider cell (where the site was the same) by 0.009 eV (0.5%), and more held layers by 0.02 eV (1.2%), where the percentages are of those energies' mean size.", "method": "Plane-wave PAW DFT in our DFT code. rev-vdW-DF2 made the structures and vibrations, from starts that learned potentials proposed, and r²SCAN+rVV10, optB88-vdW and RPBE are single points on those structures. optB88-vdW is close kin to rev-vdW-DF2, so their agreement shows little, and RPBE has no dispersion, so it binds large fragments too weakly. A star marks what is adsorbed. Each fragment is alone in its cell on a clean face, where a film that grows is crowded and rough. Energies are electronic, with no zero-point energy unless they say so. The slab is Ir72, with its lowest 36 atoms held, in a cell of 1.09 nm² by 22.5 Å, with a dipole correction. Its k-mesh is 2×2 shifted for structures and 3×3 shifted for energies, which are extrapolated from a Gaussian smearing of 0.2 eV. Each energy had a search for lower electronic states. rev-vdW-DF2's also tested for a magnet, and the other methods have spin only where it found one. Wavenumbers are with the slab held still, so by the reduced mass the stretch of a bond to one of its atoms is too low, by up to about half where that atom is much the lighter. Reactants and products are each at their lowest found, and apart, from runs that aren't among those timed here. Atoms count as bonded within 1.22 times the sum of their covalent radii plus 0.1 Å, and hollows of different stacking aren't told apart.", "search": "The learned potential PET-MAD began 18 scans and 40 guesses with the bonds half made, and refined the lowest, which it also tried at 24 other places. Another learned potential climbed from 32 copies of the lowest tops. DFT tried 2 of the lowest paths, and a lower one may exist. Moves between sites and conformers are taken to be faster than the step. One calculator jumped between all these structures, which is the likely cause of any warning on its trajectory's energy.", "known_errors": ["Against 15 barriers of small molecules on Ru, Rh, Ir and NiAl, derived from measurements (three are those of functionals that match molecular beams, one of them RPBE), the mean absolute error was 0.41 eV (46% of the mean size) in rev-vdW-DF2, 0.50 (55%) in r²SCAN+rVV10, 0.35 (39%) in optB88-vdW and 0.16 (18%) in RPBE. On average rev-vdW-DF2 put the 7 from the gas 0.56 eV (77%) too low, the 5 splittings on the surface 0.29 eV (31%) too low and the 3 recombinations 0.28 eV (22%) too high. In rev-vdW-DF2, 29 differences between them of over 0.2 eV (0.87 on average) were 58% off, and 86% had the right sign. So rev-vdW-DF2 missed our pass mark (0.2 eV and 25%, with differences under 50% off and 85% right in sign). RPBE met it. Trends between faces are barely tested. No measured case had a halogen, a precursor or a large ligand, or was on Mo or a silicide.", "No measured case had B, Si, P, a bare cluster or a C–C scission, and the error in an energy of formation grows with each atom.", "A random 162 steps were searched again on PET-MAD alone, about three times as hard and from another seed. In rev-vdW-DF2 its top was over 0.1 eV lower (about 14% of a typical barrier) in 24, and that much higher in 11. Only 10 of the lower ones were converged saddles that lead to the products, and those were at most 0.5 eV lower.", "As a test of the program alone, VASP made r²SCAN+rVV10 single points on the same structures for 1099 steps of smaller fragments without spin. Its barriers differed from our DFT code's by a mean 0.004 eV (0.6% of their mean size), and by at most 0.03."], "outcome": "The top is a saddle that was converged on DFT's forces, with a negative curvature along its mode. DFT relaxations from its two sides gave the structures before and after it. Those could stop at 0.05 eV/Å, so either may be a shelf and no true minimum.", "top_above_the_reactants_eV": {"rev-vdW-DF2": 1.19, "r²SCAN+rVV10": 1.23, "optB88-vdW": 1.13, "RPBE": 1.18, "range": "0.10 eV, 8% of their mean size (0.10 eV without RPBE)"}, "reaction_energy_eV": {"rev-vdW-DF2": -0.14, "r²SCAN+rVV10": -0.26, "optB88-vdW": -0.28, "RPBE": -0.27, "range": "0.14 eV, 59% of their mean size (0.14 eV without RPBE)", "signs": "agree"}, "rates": {"about": "By transition-state theory, at kT/h over the highest in free energy of the top and the two sides, with no tunnelling, diffusion or count of equivalent paths. Where two fragments meet, a constant is per site, and is to be multiplied by both coverages. The adsorbate's atoms vibrate harmonically on a rigid slab, with imaginary modes and those under 50 cm⁻¹ raised to that, which understates the entropy of what is loosely bound.", "°C": [200, 300, 400], "forward": {"rev-vdW-DF2_zero_point_change_to_the_top_eV": -0.03, "rev-vdW-DF2_prefactor_over_the_top_at_300_°C_per_s": "5.8e+12", "log10_rate_constant_per_s": {"rev-vdW-DF2": [0.4, 2.6, 4.1], "r²SCAN+rVV10": [0.0, 2.3, 3.9], "optB88-vdW": [1.1, 3.2, 4.6], "RPBE": [0.5, 2.7, 4.2], "range": [1.1, 0.9, 0.7], "range_without_RPBE": [1.1, 0.9, 0.7]}}, "backward": {"rev-vdW-DF2_zero_point_change_to_the_top_eV": -0.03, "rev-vdW-DF2_prefactor_over_the_top_at_300_°C_per_s": "5.8e+12", "log10_rate_constant_per_s": {"rev-vdW-DF2": [-1.2, 1.3, 3.0], "r²SCAN+rVV10": [-2.8, -0.1, 1.9], "optB88-vdW": [-2.0, 0.6, 2.4], "RPBE": [-2.4, 0.2, 2.1], "range": [1.6, 1.4, 1.1], "range_without_RPBE": [1.6, 1.4, 1.1]}}}, "in_rev-vdW-DF2": {"apart": {"CCCC*": "C to 4 Ir; C to 2 Ir (×3)", "C*": "C to 3 Ir", "CCC*": "C to 3 Ir; C to 2 Ir (×2)"}, "along_the_path": {"before": {"eV_against_the_top_on_the_structures_mesh": -0.96, "parting_C1–C2_Å": 1.46, "bonded": "C to 3 Ir (×2); C to 2 Ir (×2)"}, "top": {"eV_against_the_top_on_the_structures_mesh": 0.0, "parting_C1–C2_Å": 2.14, "bonded": "C to 3 Ir (×2); C to 2 Ir (×2)"}, "after": {"eV_against_the_top_on_the_structures_mesh": -0.49, "parting_C1–C2_Å": 2.93, "bonded": "C to 3 Ir (×2); C to 2 Ir (×2)"}}, "at_the_top": {"bonds_to_the_slab_Å": {"C1–Ir(s)": [1.94, 1.99, 2.03], "C2–Ir(s)": [1.94, 2.23], "C3–Ir(s)": [2.11, 2.22], "C4–Ir(s)": [2.02, 2.07, 2.1]}, "own_bonds_Å": {"C2–C3": 1.42, "C3–C4": 1.44}, "bader_charge_e": -1.17, "bader_charges_e": {"C1": -0.4, "C2": -0.25, "C3": -0.18, "C4": -0.34}, "work_function_eV": {"clean": 5.53, "with_it": 5.59}, "d_band_centre_of_the_bonded_atoms_when_clean_eV": -2.15, "largest_move_of_a_slab_atom_Å": 0.21, "wavenumbers_cm-1": "356i 291 385 415 449 466 512 537 577 665 1007 1187", "structure_Å": "C1 0.00 0.00 0.28; C2 -1.93 -0.87 0.59; C3 -2.76 0.28 0.65; C4 -2.31 1.61 0.34; Ir(s) -0.81 -0.93 -1.34; Ir(s) -0.44 1.76 -0.54; Ir(s) 1.73 -0.08 -0.59; Ir(s) -2.23 -2.72 0.09; Ir(s) -2.96 0.82 -1.49; Ir(s) -4.40 -0.93 0.07; Ir(s) -2.65 3.39 -0.55"}}, "run_times": ["a search for a fragment's poses with the learned potential PET-MAD (76 atoms): 394 s on 16 vCPUs (AMD EPYC).", "a search for a step's saddles with the learned potential PET-MAD (76 atoms): 386 s on 16 vCPUs (Intel Xeon).", "rev-vdW-DF2 search for a saddle and its ends in our DFT code, with the learned potential PET-MAD choosing the steps (76 atoms): 1,674 s on 16 vCPUs (Intel Xeon).", "rev-vdW-DF2 relaxation of a slab in our DFT code (72 atoms): 37 s on 16 vCPUs (AMD EPYC).", "rev-vdW-DF2 single point on a slab in our DFT code, with a search for lower electronic states, 3 runs (72 to 76 atoms): 26 to 821 s each on 16 vCPUs (AMD EPYC, Intel Xeon).", "r²SCAN+rVV10 single point on a slab in our DFT code, with a search for lower electronic states, 2 runs (72 to 76 atoms): 165 to 173 s each on 16 vCPUs (AMD EPYC).", "optB88-vdW single point on a slab in our DFT code, with a search for lower electronic states, 2 runs (72 to 76 atoms): 40 to 56 s each on 16 vCPUs (AMD EPYC).", "RPBE single point on a slab in our DFT code, with a search for lower electronic states, 2 runs (72 to 76 atoms): 47 to 78 s each on 16 vCPUs (AMD EPYC, Intel Xeon).", "searches for saddles and their ends with a learned potential, and not DFT (76 atoms): 14 s on one shared H100.", "rev-vdW-DF2 force constants of an adsorbate by finite differences in our DFT code (76 atoms): 906 s on 16 vCPUs (Intel Xeon)."]}